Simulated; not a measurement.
{"formula": "SrMg4Ga", "space_group": "Cmcm", "property": "surface energy and work function", "of": {"face": "(1 0 0)", "termination": "SrMg4Ga, with SrMg4Ga at 2.23 Å beneath it as cut"}, "method": {"name": "r²SCAN on a slab", "program": "dft", "known_error": "In our r²SCAN tests, work functions were 0.2 eV too low on average and up to 0.7 (37 faces of 16 crystals), and five elements' mean surface energies within 21% of measurement; compounds' are untested."}, "notes": ["The surface stress is rough: in our test on one face of a metal, it went from 0.8 to 1.9 N/m with the mesh and the thickness.", "The cut breaks 14.5 Mg–Mg (3.26 to 3.32 Å), 11.6 Sr–Mg (3.48 to 3.69 Å), 5.8 Mg–Ga (2.82 Å) and 2.9 Sr–Ga (3.32 Å) bonds per nm², for the two new faces together.", "The slab is bare and stoichiometric. A learned potential (PET-OMat) chose its cut and starting positions, from which r²SCAN relaxed it. A reconstruction may have been missed, and no other thickness was tried."], "values": {"surface_energy_J_per_m2": 0.78, "work_function_eV": 3.45, "tensile_surface_stress_averaged_over_directions_N_per_m": 0.5, "outer_atoms_move_out_from_slab_middle_A": {"Sr": 0.1, "Mg": {"least": -0.28, "greatest": 0.01}, "Ga": 0.04}}, "structure": {"cell": {"a": 4.461, "b": 17.728, "c": 7.806}, "sites": [["Sr", "4c", 0, 0.376, 0.25], ["Mg", "4a", 0, 0, 0], ["Mg", "4c", 0, 0.5806, 0.25], ["Mg", "8f", 0, 0.1863, 0.0619], ["Ga", "4c", 0, 0.7376, 0.25]], "relaxed_in": "r²SCAN", "starting_structure": "a calculated one from the Alexandria database", "slab": {"atoms": 60, "thickness_A": 11.2, "surface_cell": {"a": 7.81, "b": 17.73, "gamma": 90.0}}}, "ground_state": {"method": "r²SCAN", "program": "dft", "energy_above_hull_meV_per_atom": 33, "magnetic_order": "none"}, "run_times": {"this_property": ["The learned potential PET-OMat, first guess at the structure, which DFT may not use (12 atoms): 7 s on 4 vCPUs (Intel Xeon).", "The learned potential PET-OMat, screening and relaxations of candidate slabs, 3 runs (at most 112 atoms): from 44 s (1 face) to 7.6 min (14 faces) on 16 vCPUs, summing to 9.6 min.", "r²SCAN relaxation in a fixed cell, 4 runs (cell with vacuum): from 20 s (24 atoms, 45 k-points, 4 steps) to 50 s (48 atoms, 16 k-points, 5 steps) on 16 vCPUs (AMD EPYC), summing to 2.4 min.", "r²SCAN single point, 8 runs: from 14 s (12 atoms, 728 k-points) to 45 s (48 atoms, 30 k-points, cell with vacuum) on 16 vCPUs (AMD EPYC), summing to 3.5 min.", "Together these used 4.1 vCPU-hours.", "These runs were for 4 cuts of its faces together."]}}